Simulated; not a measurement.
{"reaction": "SbCl2(NEtMe) → SbCl2 + NEtMe", "what": "Loss of NEtMe from dichloro(ethylmethylamido)antimony as a radical, in the gas", "ligands": {"NEtMe": "ethylmethylamido"}, "about": "Each species is calculated as one uncharged molecule in vacuum, in its lowest form found, whatever its form in a real solid, liquid or vapour. Molecules are chosen to fill series, and some have never been made.", "series": ["Loss of NEtMe from MCl2(NEtMe) as a radical, in the gas", "Loss of X from SbCl2X as a radical, in the gas", "Loss of NEtMe from Sb(NEtMe)Z2 as a radical, in the gas"], "method": {"program": "The DFT code, in Gaussian basis sets, with all electrons and scalar relativity (X2C).", "structures": "Shapes, conformers and spins were searched with the learned potential OrbMol-v2. The lowest few of each spin were then relaxed in PBE0-D3(BJ), which also gave the harmonic vibrations. That used x2c-TZVPPall on C and H, and the energies' basis on other atoms.", "energies": "Single points on those structures, each with a search for lower electronic states, in x2c-TZVPPall (quadruple zeta from K on) with added diffuse functions, and with no counterpoise correction. Open shells are unrestricted, and so is a singlet where that lowers it. Each species has the spin that is lowest in ωB97M-V, which is the main method. ωB97M(2) is a double hybrid.", "CCSD(T)": "On restricted Hartree–Fock orbitals, in x2c-TZVPPall, plus MP2's change on going to x2c-QZVPPall with added diffuse functions. Hf to Hg instead have cc-pwCVTZ-PP and cc-pwCVQZ-PP, with core potentials. The valence is correlated, with any shells just under it, and the rest is frozen. It isn't extrapolated to a complete basis.", "thermal_terms": "An ideal gas at 1 bar, of rigid rotors with PBE0-D3(BJ)'s unscaled harmonic vibrations. The entropy of modes under about 100 cm⁻¹ is damped by Grimme's formula. Only one conformer counts, so entropies and free energies of floppy molecules are rough. All the methods share these terms, and the spin–orbit shift.", "charges_and_bond_orders": "Intrinsic charges and spin populations come from the DFT code's own form of intrinsic atomic orbitals, and bond orders are Wiberg–Mayer indices in similar orbitals.", "spin_orbit_coupling": "Its shift is that of self-consistent two-component PBE0, in a triple-zeta basis with spin–orbit core potentials on heavy atoms. A light degenerate radical has its first-order lowering instead, and a free F, Cl or Br atom has its hydride's shift plus that lowering (an atom's from the DFT code's built-in PBE atom)."}, "check_against_measurements": "This reaction counts as unchecked, as the check had too few cases like it. On 36 measured main-group bond enthalpies (nearly all to H, halogens or alkyls, and none of them to Ga or In), ωB97M-V is off by a mean of 10 kJ/mol (3.1%), and passes the marks that were set beforehand.", "check_of_the_search": "Of 139 random reactions that were searched again, with 2.5 times the effort and other random starts, 0 of 263 species and 2 of 32 saddles came out over 4 kJ/mol lower. The largest fall in a barrier was 41 kJ/mol (13%). The reaction enthalpies moved by a mean of 0.1 kJ/mol (0.04%). That leaves out 1 whose repeat hadn't ended.", "products_less_reactants": {"enthalpy_at_298_K_kJ_per_mol": {"ωB97M-V": 230.4, "PBE0-D3(BJ)": 223.6, "r²SCAN-D4": 212.2, "ωB97M(2)": 244.2, "CCSD(T)": 240.5}, "agreement": "The 5 values agree on its sign. They span 32 kJ/mol, or 14% of ωB97M-V's.", "its_parts_kJ_per_mol": {"ωB97M-V electronic energy": 243.8, "spin–orbit shift": -1.6, "PBE0-D3(BJ) zero-point energy": -13.0, "heating to 298 K": 1.1}, "PBE0-D3(BJ)_entropy_at_298_K_J_per_mol_K": 188, "ωB97M-V_Gibbs_energy_at_1_bar_kJ_per_mol": {"298 K": 174, "500 K": 135, "700 K": 97}, "D3(BJ)_dispersion's_part_of_PBE0's_value_kJ_per_mol": 19.0}, "the_broken_bond_in_PBE0-D3(BJ)": {"ligand": "NEtMe", "distances_Å": {"Sb–N": 1.985}, "bond_order": 0.94, "relaxed_force_constant_N_per_m": 298, "ligand's_intrinsic_charge_e": -0.28, "ligand's_Bader_charge_e": -0.45, "electronic_energy_to_part_the_unrelaxed_fragments_kJ_per_mol": 249, "their_relaxation_afterwards_kJ_per_mol": {"the rest": -2, "the ligand": -11}}, "ceilings_on_the_rate": {"method": "A rough ceiling, as no path was searched: the equilibrium constant, times the rate at which the two products would rejoin if every collision of hard spheres 5 Å across did so, and at most kT/h. A barrier to rejoining, a change of spin or the need to line up makes the real rate lower, perhaps by powers of ten. It's the forward rate alone, in the high-pressure limit, so a small molecule at a reactor's pressure can be far slower, and a surface far faster. The rates aren't checked against measurements, and an error of 10 kJ/mol changes one 8-fold at 300 °C. The methods share their entropies, whose error can be tenfold too, and isn't in the spread.", "200 °C": {"log10_of_the_rate_per_s": {"ωB97M-V": -5.8, "PBE0-D3(BJ)": -5.0, "r²SCAN-D4": -3.7, "ωB97M(2)": -7.3, "CCSD(T)": -6.9}, "spread_across_methods_in_powers_of_ten": 3.5, "in_ωB97M-V": {"set_by": "the products' parting", "ΔH_kJ_per_mol": 229, "log10_of_the_prefactor_of_exp(−ΔH/RT)_per_s": 19.5}}, "300 °C": {"log10_of_the_rate_per_s": {"ωB97M-V": -1.3, "PBE0-D3(BJ)": -0.7, "r²SCAN-D4": 0.3, "ωB97M(2)": -2.6, "CCSD(T)": -2.3}, "spread_across_methods_in_powers_of_ten": 2.9, "in_ωB97M-V": {"set_by": "the products' parting", "ΔH_kJ_per_mol": 227, "log10_of_the_prefactor_of_exp(−ΔH/RT)_per_s": 19.4}}, "400 °C": {"log10_of_the_rate_per_s": {"ωB97M-V": 1.8, "PBE0-D3(BJ)": 2.3, "r²SCAN-D4": 3.2, "ωB97M(2)": 0.7, "CCSD(T)": 1.0}, "spread_across_methods_in_powers_of_ten": 2.5, "in_ωB97M-V": {"set_by": "the products' parting", "ΔH_kJ_per_mol": 226, "log10_of_the_prefactor_of_exp(−ΔH/RT)_per_s": 19.3}}}, "species": [{"species": "SbCl2(NEtMe)", "name": "dichloro(ethylmethylamido)antimony", "formula": "C3H8Cl2NSb", "spin": "singlet", "starts_relaxed": {"by the learned potential": 32, "by DFT, until clearly higher": 3}, "in_PBE0-D3(BJ)": {"bonds_to_the_centre": [{"ligand": "Cl", "count": 1, "distances_Å": {"Sb–Cl": 2.35}, "bond_order": 0.83, "relaxed_force_constant_N_per_m": 199, "ligand's_intrinsic_charge_e": -0.38}, {"ligand": "Cl", "count": 1, "distances_Å": {"Sb–Cl": 2.376}, "bond_order": 0.77, "relaxed_force_constant_N_per_m": 175, "ligand's_intrinsic_charge_e": -0.42}, {"ligand": "NEtMe", "count": 1, "distances_Å": {"Sb–N": 1.985}, "bond_order": 0.94, "relaxed_force_constant_N_per_m": 298, "ligand's_intrinsic_charge_e": -0.28}], "angles_degrees": {"Cl–Sb–Cl": [95], "Cl–Sb–N": [96, 100]}, "centre's_charge_e": {"intrinsic": 1.08, "Bader": 1.6}, "dipole_moment_D": 3.52, "highest_filled_level_eV": -6.92, "orbital_gap_eV": 5.45, "zero_point_energy_kJ_per_mol": 295.8, "entropy_at_298_K_J_per_mol_K": 436, "strongest_harmonic_infrared_bands_[cm⁻¹,km/mol]": [[333, 70], [361, 51], [1020, 75], [1233, 63], [3009, 99]], "atoms_Å": "Sb 0.000 0.000 0.000; Cl 0.293 -1.738 -1.554; Cl -0.899 1.522 -1.588; C -2.933 1.036 2.099; C -2.030 -0.188 2.109; N -1.675 -0.706 0.799; C -2.773 -1.206 0.005; H -3.892 0.821 1.626; H -3.133 1.368 3.119; H -2.469 1.860 1.553; H -1.105 0.049 2.649; H -2.508 -0.997 2.675; H -3.345 -1.931 0.594; H -3.456 -0.418 -0.330; H -2.391 -1.719 -0.877"}}, {"species": "SbCl2", "name": "antimony dichloride", "formula": "Cl2Sb", "spin": "doublet", "⟨S²⟩_in_ωB97M-V": 0.754, "starts_relaxed": {"by the learned potential": 8, "by DFT, until clearly higher": 3}, "in_PBE0-D3(BJ)": {"bonds_to_the_centre": [{"ligand": "Cl", "count": 2, "distances_Å": {"Sb–Cl": 2.336}, "bond_order": 0.94, "relaxed_force_constant_N_per_m": 220, "ligand's_intrinsic_charge_e": -0.35}], "angles_degrees": {"Cl–Sb–Cl": [98]}, "centre's_charge_e": {"intrinsic": 0.7, "Bader": 1.08}, "centre's_intrinsic_spin_population": 0.9, "dipole_moment_D": 2.43, "highest_filled_level_eV": -6.36, "orbital_gap_eV": 3.0, "zero_point_energy_kJ_per_mol": 5.2, "entropy_at_298_K_J_per_mol_K": 310, "strongest_harmonic_infrared_bands_[cm⁻¹,km/mol]": [[126, 2], [361, 79], [379, 32]], "atoms_Å": "Sb 0.000 0.000 0.000; Cl 1.176 -1.853 0.801; Cl -2.117 -0.566 0.812"}}, {"species": "NEtMe", "name": "ethylmethylaminyl radical", "formula": "C3H8N", "smiles": "CC[N]C", "spin": "doublet", "⟨S²⟩_in_ωB97M-V": 0.754}], "run_times": ["search over shapes, conformers and spins, with the learned potential OrbMol-v2, 3 runs (3 to 15 atoms): 16 to 85 s each on 4 vCPUs (AMD EPYC, Intel Xeon).", "PBE0-D3(BJ) relaxations and vibrations, in the DFT code (15 atoms): 407 s on 8 vCPUs (AMD EPYC).", "single points in four functionals, with PBE0's charges and bond orders, in the DFT code (15 atoms): 131 s on 8 vCPUs (AMD EPYC).", "PBE0-D3(BJ) relaxations and vibrations, in the DFT code, 2 runs (3 to 12 atoms): 32 to 115 s each on 4 vCPUs (AMD EPYC).", "single points in four functionals, with PBE0's charges and bond orders, in the DFT code, 2 runs (3 to 12 atoms): 29 to 47 s each on 4 vCPUs (AMD EPYC).", "PBE0 single points without and with spin–orbit coupling, in the DFT code, 3 runs (3 to 15 atoms): 18 to 33 s each on 4 vCPUs (AMD EPYC).", "CCSD(T) in a triple-zeta basis, and MP2 in a quadruple-zeta one, in the DFT code (15 atoms): 285 s on 16 vCPUs (AMD EPYC).", "CCSD(T) in a triple-zeta basis, and MP2 in a quadruple-zeta one, in the DFT code, 2 runs (3 to 12 atoms): 17 to 94 s each on 8 vCPUs (AMD EPYC).", "PBE0-D3(BJ) single points of the two unrelaxed fragments, in the DFT code (3 atoms): 11 s on 4 vCPUs (AMD EPYC)."]}